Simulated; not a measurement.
{"formula": "Bi4V2O11", "space_group": "P1", "property": "elastic stiffness", "method": {"name": "r²SCAN, from the stresses under strains of about 1% with the atoms relaxed, at 0 K", "program": "dft", "known_error": "In our tests of r²SCAN on semiconductors and insulators without moments, the bulk modulus was typically 6% from the measured one (167 crystals), and the shear modulus 4%, mostly too high (57)."}, "notes": ["The constants are the independent ones, in Voigt's notation, with x along a and y in the plane of a and b.", "The first three moduli are a polycrystal's, as Hill's means of Reuss's and Voigt's bounds, and they give the sound speeds and the Debye temperature. The hydrostatic bulk modulus is a single crystal's, in the limit of zero pressure. The minimum conductivity is Cahill's estimate of what vibrations alone would carry in the same solid fully disordered, at high temperature, and isn't the crystal's.", "An elastically stable crystal can still have unstable vibrations.", "The values leave out spin–orbit coupling.", "The remaining notes are on the crystal's structure and ground state.", "With spin–orbit coupling a gap in r²SCAN is usually too narrow, so it needn't be nearer the real one than the gap without."], "caution": "The crystal's structure or ground state is in some doubt; see the notes after the results.", "values": {"bulk_modulus_GPa": 28.0, "shear_modulus_GPa": 15.9, "young_modulus_GPa": 40.1, "poisson_ratio": 0.26, "elastically_stable": true, "elastic_constants_GPa": {"C11": 63.2, "C12": 14.6, "C13": 22.4, "C22": 58.5, "C23": 14.1, "C33": 43.4, "C44": 19.3, "C55": 14.9, "C66": 15.0, "C14": 3.9, "C15": -6.5, "C16": -2.4, "C24": -1.3, "C25": -7.8, "C26": 0.0, "C34": 6.9, "C35": -2.4, "C36": -7.8, "C45": -2.4, "C46": -7.0, "C56": 1.5}, "density_g_per_cm3": 6.2, "hydrostatic_bulk_modulus_GPa": 26.3, "bulk_modulus_bounds_GPa": [26.3, 29.7], "shear_modulus_bounds_GPa": [14.3, 17.4], "universal_anisotropy_index": 1.2, "bulk_over_shear_modulus": 1.76, "young_moduli_along_x_y_z_GPa": [49.0, 48.8, 30.0], "linear_compressibilities_along_x_y_z_per_TPa": [8.59, 12.3, 17.1], "longitudinal_sound_speed_km_per_s": 2.82, "transverse_sound_speed_km_per_s": 1.6, "mean_sound_speed_km_per_s": 1.78, "debye_temperature_K": 204, "minimum_lattice_thermal_conductivity_W_per_m_K": 0.5}, "structure": {"cell": {"a": 5.711, "b": 6.886, "c": 8.475, "alpha": 76.56, "beta": 75.04, "gamma": 69.87}, "sites": [["Bi", "1a", 0, 0, 0], ["Bi", "1a", 0.0736, 0.4235, 0.6472], ["Bi", "1a", 0.579, 0.604, 0.3436], ["Bi", "1a", 0.9062, -0.0051, 0.5398], ["V", "1a", 0.4451, 0.1384, 0.2945], ["V", "1a", 0.5839, 0.8214, 0.9024], ["O", "1a", 0.0208, 0.059, 0.7404], ["O", "1a", 0.1744, 0.0928, 0.2877], ["O", "1a", 0.217, 0.6985, 0.5122], ["O", "1a", 0.3456, 0.7186, 0.011], ["O", "1a", 0.4012, 0.297, 0.4414], ["O", "1a", 0.4439, 0.0746, 0.8564], ["O", "1a", 0.5894, 0.2403, 0.1142], ["O", "1a", 0.659, 0.8958, 0.3561], ["O", "1a", 0.7524, 0.7292, 0.7172], ["O", "1a", 0.7974, 0.7762, 0.0321], ["O", "1a", 0.8289, 0.4218, 0.5027]], "relaxed_in": "r²SCAN", "starting_structure": "a calculated one from the Alexandria database"}, "ground_state": {"method": "r²SCAN", "program": "dft", "energy_above_hull_meV_per_atom": 80, "magnetic_order": "none"}, "notes_on_the_results": {"notes": ["The remaining notes are on the crystal's structure and ground state.", "Such an estimate is often off by about 10 meV per atom. The estimate rests on a structure that a learned potential relaxed, and DFT didn't.", "Another structure of this formula, one from the Materials Project in space group P2_1/c, lies 75 meV per atom below the crystal.", "Without spin–orbit coupling, a wide gap in r²SCAN of an oxide of Bi is typically within about 10% of the measured edge of absorption."]}, "run_times": {"this_property": ["r²SCAN relaxation in a fixed cell for the elastic constants, 13 runs (17 atoms, 60 k-points): from 32 s (4 steps) to 1.7 min (7 steps) on 16 vCPUs (Intel Xeon), summing to 13 min."]}}